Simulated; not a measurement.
{"formula": "Sr4LaO(BO3)3", "space_group": "Cm", "property": "spin–orbit splittings at the band edges", "method": {"name": "r²SCAN with spin–orbit coupling", "program": "dft", "known_error": "In our tests on 11 semiconductors with no atom heavier than tellurium, r²SCAN's split-off energies were typically 5% under the measured ones (in Carrier and Wei, arXiv:cond-mat/0403409), while its gaps are usually too narrow, and its spin splittings have had only one test against measurement (Sakano et al., arXiv:1205.3005)."}, "notes": ["The bands, and so the gap, were made self-consistent with spin–orbit coupling, with no atom moved.", "The remaining notes are on the crystal's structure and ground state.", "The gap in r²SCAN is typically 20 to 30% too narrow, by our tests."], "structure": {"cell": {"a": 8.447, "b": 16.645, "c": 3.819, "beta": 101.97}, "sites": [["Sr", "4b", 0, 0.1126, 0], ["Sr", "4b", 0.117, 0.3171, 0.3282], ["La", "2a", 0.3605, 0, 0.6739], ["B", "2a", 0.7344, 0, 0.3733], ["B", "4b", 0.3092, 0.1928, 0.7549], ["O", "2a", 0.1956, 0, 0.0952], ["O", "2a", 0.5665, 0, 0.2866], ["O", "4b", 0.1587, 0.1699, 0.5666], ["O", "4b", 0.3182, 0.4281, 0.417], ["O", "4b", 0.3275, 0.264, 0.9432], ["O", "4b", 0.4427, 0.1442, 0.7507]], "relaxed_in": "r²SCAN", "starting_structure": "a calculated one from the Open Quantum Materials Database"}, "values": {"r²SCAN_gap_without_the_coupling_eV": 4.62, "r²SCAN_gap_with_the_coupling_eV": 4.62, "valence_top_at": "Γ", "conduction_bottom_at": "Γ", "valence_spin_splitting_meV": 0, "valence_spin_splitting_coefficient_α_eV_Å": "under 0.05", "conduction_spin_splitting_meV": 0, "conduction_spin_splitting_coefficient_α_eV_Å": "under 0.05"}, "ground_state": {"method": "r²SCAN", "program": "dft", "energy_above_hull_meV_per_atom": 9, "magnetic_order": "none"}, "notes_on_the_results": {"notes": ["Without the coupling, neither edge is a threefold level that lies clear of the other bands, so no split-off energy is given.", "Spins at the valence edge: the band's two branches lie within 1 meV of each other. Near Γ they have no splitting that is linear in k, or one with a coefficient under 0.05 eV Å.", "Spins at the conduction edge: the band's two branches lie within 1 meV of each other. Near Γ they have no splitting that is linear in k, or one with a coefficient under 0.05 eV Å."]}, "run_times": {"this_property": ["r²SCAN+SOC single point with band energies (18 atoms, 45 k-points, with a search for the band edges over many further k-points): 48 s on 16 vCPUs (AMD EPYC)."]}}